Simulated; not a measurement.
{"formula": "Li2CdGeS4", "space_group": "Pmn2_1", "property": "an insulator's gap by self-consistent GW, the same whatever the starting functional", "method": {"name": "QSGW, starting from the crystal as relaxed in r²SCAN", "program": "VASP 6.6.1; our DFT code", "as_run": ["QSGW, by VASP on top of our DFT code's G₀W₀, on the structure that r²SCAN relaxed in our DFT code, without spin–orbit coupling or phonons. Starting from HSE06, the levels and orbitals are iterated in both G and the screening."], "by_quantity": ["band gap, least direct gap: QSGW"], "in_general": "Quasiparticle self-consistent GW iterates the levels and orbitals until they reproduce themselves, so it doesn't depend on the starting functional. Its screening lacks the attraction between electrons and holes and is too weak, so its gaps were 0.55 eV wider than measured ones on average over 154 crystals (Großmann and colleagues, 2025). Spin–orbit coupling and phonons, which both narrow gaps, are left out. Our DFT code calculates the first step and VASP the further cycles. Our own scripts extrapolate the first step in plane waves and k-points, add the cycles' change, corrected for their coarse mesh, and interpolate onto denser bands."}, "notes": ["QSGW, by VASP on top of our DFT code's G₀W₀, on the structure that r²SCAN relaxed in our DFT code, without spin–orbit coupling or phonons. Starting from HSE06, the levels and orbitals are iterated in both G and the screening."], "structure": {"cell": {"a": 7.775, "b": 6.856, "c": 6.403}, "sites": [["Li", "4b", 0.2462, 0.1703, 0], ["Cd", "2a", 0, 0.3513, 0.4987], ["Ge", "2a", 0, 0.6738, 1.001], ["S", "2a", 0, 0.365, 0.8981], ["S", "2a", 0, 0.6926, 0.3473], ["S", "4b", 0.2289, 0.8319, 0.8797]], "relaxed_in": "r²SCAN", "starting_structure": "a measured one from the Crystallography Open Database"}, "values": {"band_gap_by_QSGW_in_eV": 4.7, "least_direct_gap_by_QSGW_in_eV": 4.7}, "notes_on_the_results": {"notes": ["Band gap by QSGW: 4.70 eV, direct, at Γ.", "Between the two edge states HSE06 gives a gap of 3.46 eV, one step of GW from it gives 4.30 and QSGW gives 4.70."], "on_the_method": {"caveats": ["The numerical error is about ±0.10 eV, its largest part from the cycles' k-mesh."], "uncertainty_of_the_calculation": {"band gap": "0.1 eV"}}}, "run_times": {"this_calculation": ["Our DFT code, G₀W₀@HSE06 quasiparticle energies with their ground state (16 atoms, 8 k-points, 839 bands, 100 eV screening cutoff): 1.8 min on 4 vCPUs (AMD EPYC).", "Our DFT code, G₀W₀@HSE06 quasiparticle energies with their ground state (16 atoms, 16 k-points, 839 bands, 100 eV screening cutoff): 57 s on 16 vCPUs (AMD EPYC).", "Our DFT code, G₀W₀@r²SCAN quasiparticle energies with their ground state, 3 runs (16 atoms, 2 k-points): from 11 s (839 bands, 100 eV screening cutoff) to 61 s (1,707 bands, 165 eV screening cutoff) on 4 vCPUs (AMD EPYC), summing to 1.7 min.", "Our DFT code, G₀W₀@r²SCAN quasiparticle energies with their ground state (16 atoms, 2 k-points, 3,313 bands, 260 eV screening cutoff): 47 s on 16 vCPUs (AMD EPYC).", "Our DFT code, r²SCAN single point with band energies (16 atoms, 36 k-points, bands at 2 k-points): 18 s on 4 vCPUs (Intel Xeon)."]}}